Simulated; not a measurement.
{"formula": "Ru2VGa", "space_group": "Fm-3m", "property": "core-level shift in X-ray photoemission", "of": {"line": "V 2p", "reference": "vanadium, in space group 229"}, "method": {"name": "r²SCAN without spin–orbit coupling, with a core electron lifted to the Fermi level on one atom in a supercell of 32 atoms, and the valence electrons relaxed (ΔSCF). Our own script subtracts the reference crystal's result", "program": "VASP 6.6.1", "known_error": "In our tests on 43 lines of metals it missed the measured shifts by 0.3 eV on average, and Pd's and Pt's in intermetallics were about 0.6 too high."}, "notes": ["A positive shift is a higher binding energy than the reference's. The initial-state part is from the level's depth in the ground state, and the screening part is positive where the hole is screened less well than in the reference. Satellites, vibrations and surfaces are left out.", "The level's depth is from the crystal's own cell, and the screening part from two runs of the supercell with the same settings, with the hole and without. There the hole's atom is a species of its own, and the others may have softer PAW files.", "The reference was calculated at its measured structure."], "structure": {"cell": {"a": 5.973}, "sites": [["Ru", "8c", 0.25, 0.25, 0.25], ["V", "4a", 0, 0, 0], ["Ga", "4b", 0.5, 0.5, 0.5]], "relaxed_in": "r²SCAN", "starting_structure": "a calculated one from the Materials Cloud three-dimensional crystals database, as copied in the data set Massive Atomic Diversity"}, "values": {"binding_energy_from_the_fermi_level_eV": 513.76, "binding_energy_shift_eV": 1.66, "initial_state_part_eV": 1.66, "screening_part_eV": 0.0, "counted_from": "the Fermi level", "reference_counted_from": "the Fermi level"}, "ground_state": {"method": "r²SCAN", "program": "our DFT code", "energy_above_hull_meV_per_atom": 0, "magnetic_order": "none"}, "run_times": {"this_property": ["VASP, r²SCAN ground state with its core levels, 2 runs: 14 s (1 atom, 25×25×25 k-mesh) and 56 s (4 atoms, 16×16×16 k-mesh) on 16 vCPUs (AMD EPYC).", "VASP, r²SCAN ΔSCF core-level binding energy from a ground state and a core-hole run, 2 runs (4×4×4 k-mesh): 2.9 min (27 atoms) and 6.7 min (32 atoms) on 16 vCPUs (AMD EPYC).", "Together these used 2.9 vCPU-hours.", "Its runs, timed or not, include those on its reference."]}}